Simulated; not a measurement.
{"formula": "YCo2Ge2", "space_group": "I4/mmm", "property": "Bader charges", "method": {"name": "r²SCAN, with Bader's analysis of the density", "program": "our DFT code", "known_error": "In our tests on over 100 crystals, our DFT code's and VASP's mean charges of an element differed by 0.01 e in the median, and by about 0.3 e at most, in perchlorates, where our DFT code's match a calculation with all the electrons."}, "notes": ["A Bader charge is not an oxidation state: in a salt it's usually smaller, and in an alloy it also counts how the atoms share the space.", "Our own script averages the atoms' charges, and gives any maximum of the density on a bond between two like atoms of a non-metal or metalloid to those atoms.", "Electrons between the atoms, as in an electride, count as an atom's unless the density has a maximum there.", "The remaining notes are on the crystal's structure and ground state.", "r²SCAN can give a metal moments that are too large, or that the real one lacks, and can choose the wrong order."], "caution": "The crystal's structure or ground state is in some doubt; see the notes after the results.", "values": {"mean_charges_e": {"Y": 1.74, "Co": -0.3, "Ge": -0.57}, "mean_basin_volumes_Å3": {"Y": 15.0, "Co": 13.8, "Ge": 18.1}}, "structure": {"cell": {"a": 4.003, "c": 9.854}, "sites": [["Y", "2a", 0, 0, 0], ["Co", "4d", 0, 0.5, 0.25], ["Ge", "4e", 0, 0, 0.3693]], "relaxed_in": "r²SCAN", "starting_structure": "a calculated one from the Materials Project"}, "ground_state": {"method": "r²SCAN", "program": "our DFT code", "energy_above_hull_meV_per_atom": 0, "magnetic_order": "antiferromagnetic"}, "notes_on_the_results": {"notes": ["The remaining notes are on the crystal's structure and ground state.", "In its magnetic order, a distortion strains the crystal by up to 1.1%, which is averaged out in the structure that is given."]}, "run_times": {"this_property": ["Our DFT code, r²SCAN single point with Bader charges (10 atoms, 600 k-points, spin-polarised): 27 s on 16 vCPUs (AMD EPYC)."]}}